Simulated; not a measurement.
{"formula": "ZnPtO3", "space_group": "R-3", "property": "lattice thermal conductivity", "of": {"temperature_K": 600}, "method": {"name": "the phonons' Boltzmann equation with three-phonon, four-phonon and isotope scattering, and wave-like tunnelling between branches, on forces from r²SCAN", "program": "The DFT code, phono3py 4.13 and FourPhonon 1.3, with our own scripts for the force constants", "known_error": "In our test of r²SCAN near 300 K on 44 crystals that are bonded in three dimensions, it lay typically 13% above single crystals' measured values and 50% above polycrystals', and one in ten was off by a factor of 2."}, "notes": ["The crystal is taken as perfectly ordered, and any mixing of its elements on one kind of site, as in a solid solution, would usually lower the conductivity, and greatly if their masses differ widely.", "The conductivity is a mean over directions, for the perfect lattice as it is at 0 K, whether or not that survives to this temperature.", "The force constants were fitted to the forces in 142 randomly displaced supercells, with Born charges found by perturbation theory with r²SCAN.", "The strongest bonds set the cubic forces' share, which says little of a loosely held atom.", "The carriers' medians are weighted by the heat that each mode carries, and that of the free path needn't be the product of the other two. These medians follow whichever modes still carry the heat, so more scattering can raise them.", "Branches are counted from the lowest at each wavevector.", "The phonons' mesh has 1,089 wavevectors, and a listed mode's share of the heat is that of all its equivalent wavevectors together. The modes nearest Γ also stand for the longer waves that the mesh misses, so their shares, and those of the lowest frequencies, depend on the mesh. The four-phonon rates are sampled at random, so the lifetime and share of a mode that is scattered mostly that way can be far off.", "Tunnelling between branches is in the conductivity, and is left out of the shares of the heat and of the medians.", "Wavevectors q are in the reciprocal axes of the conventional cell.", "The values leave out spin–orbit coupling.", "The remaining notes are on the crystal's structure and ground state.", "The gap of an oxide of Zn, Cd, In or tetravalent Sn in r²SCAN is often half the real one."], "structure": {"cell": {"a": 5.228, "c": 13.752}, "sites": [["Zn", "6c", 0, 0, 0.1297], ["Pt", "6c", 0, 0, 0.3409], ["O", "18f", 0.0128, 0.3125, 0.2524]], "relaxed_in": "r²SCAN", "starting_structure": "a calculated one from the Alexandria database"}, "values": {"conductivity_W_per_m_K": 5.5, "conductivity_by_axis_W_per_m_K": {"a": 6.5, "b": 6.5, "c": 3.6}, "isotopically_pure_conductivity_W_per_m_K": 5.5, "conductivity_in_100_nm_grains_W_per_m_K": 4.1, "conductivity_by_axis_within_one_100_nm_grain_W_per_m_K": {"a": 4.8, "b": 4.8, "c": 2.7}, "frequency_below_which_heat_is_carried_in_100_nm_grains_cm-1": {"50%": 73, "90%": 189}, "percent_of_heat_by_the_lowest_three_branches_in_100_nm_grains": 76, "lattice_thermal_diffusivity_mm2_per_s": 1.6, "isochoric_heat_capacity_MJ_per_m3_K": 3.53, "heat_carriers": {"median_free_path_nm": 23, "median_speed_km_per_s": 2.8, "median_lifetime_ps": 7.2, "percent_of_heat_capacity_that_carries_half_the_heat": 1.0}, "frequency_below_which_heat_is_carried_cm-1": {"50%": 61, "90%": 165}, "percent_of_heat_by_frequency_cm-1": {"0 to 25": 12, "25 to 50": 27, "50 to 75": 23, "75 to 100": 17, "100 to 125": 4, "125 to 150": 3, "150 to 175": 4, "175 to 200": 3, "200 to 225": 1, "over 225": 5}, "percent_of_heat_by_branch": {"1": 23, "2": 41, "3": 18, "4": 3, "5": 2, "6": 1, "7 to 30": 13}, "modes_that_carry_the_most_heat": [{"branch": 2, "at": "q = (1/11, 0, 0)", "equivalent_wavevectors": 6, "frequency_cm-1": 21, "speed_km_per_s": 3.3, "lifetime_ps": 80, "percent_of_heat": 5.8}, {"branch": 3, "at": "q = (1/11, 0, 0)", "equivalent_wavevectors": 6, "frequency_cm-1": 39, "speed_km_per_s": 5.7, "lifetime_ps": 19, "percent_of_heat": 4.2}, {"branch": 1, "at": "q = (0, 1/11, 1/3)", "equivalent_wavevectors": 6, "frequency_cm-1": 24, "speed_km_per_s": 3.5, "lifetime_ps": 34, "percent_of_heat": 2.9}, {"branch": 2, "at": "q = (1/11, 1/11, 0)", "equivalent_wavevectors": 6, "frequency_cm-1": 35, "speed_km_per_s": 3.2, "lifetime_ps": 49, "percent_of_heat": 2.8}, {"branch": 2, "at": "q = (1/11, 0, 1/3)", "equivalent_wavevectors": 6, "frequency_cm-1": 27, "speed_km_per_s": 2.8, "lifetime_ps": 48, "percent_of_heat": 2.6}, {"branch": 2, "at": "q = (0, 1/11, 1/3)", "equivalent_wavevectors": 6, "frequency_cm-1": 28, "speed_km_per_s": 2.9, "lifetime_ps": 40, "percent_of_heat": 2.3}, {"branch": 3, "at": "q = (1/11, 1/11, 0)", "equivalent_wavevectors": 6, "frequency_cm-1": 66, "speed_km_per_s": 5.5, "lifetime_ps": 9.2, "percent_of_heat": 1.5}, {"branch": 1, "at": "q = (1/11, 0, 1/3)", "equivalent_wavevectors": 6, "frequency_cm-1": 18, "speed_km_per_s": 3.4, "lifetime_ps": 18, "percent_of_heat": 1.4}], "heat_capacity_weighted_anharmonic_linewidth_percent_of_frequency": 2.3, "cubic_forces_at_classical_thermal_displacements_percent_of_harmonic": 19, "four_phonon_percent_of_heat_carrying_phonons_scattering": 21, "tunnelling_percent_of_conductivity": 7}, "ground_state": {"method": "r²SCAN", "program": "dft", "energy_above_hull_meV_per_atom": 40, "magnetic_order": "none"}, "notes_on_the_results": {"notes": ["The conductivity would be 28% higher without four-phonon scattering, and 2% lower in the relaxation-time approximation.", "Our own correction for the longest sound waves, which phono3py's mesh samples poorly, gives 10% of the conductivity.", "The grains' walls are taken to scatter every phonon. The conductivity in grains includes 0.37 W/(m K) of tunnelling, which was calculated again with the walls' scattering added to the modes' widths. The values by axis within one grain include tunnelling.", "Tunnelling isn't calculated again for the mean values without four-phonon scattering and with one isotope of each element, but is held at 0.37 W/(m K).", "By the fitted force constants, the lowest optical mode at Γ is 122 cm⁻¹, moving the atoms mostly along c, with 88% of its kinetic energy on Zn and 11% on Pt; and the lowest mode of the waves that double the cell, at q = (0, 0, 3/2), is 47 cm⁻¹, moving the atoms mostly perpendicular to c, with 72% of its kinetic energy on Pt, 15% on O and 13% on Zn. A mode can be low because its atoms are heavy, so these shares needn't show which atom is held most loosely.", "A separate calculation of its harmonic spectrum, by frozen waves, found no imaginary mode at its own wavevectors."]}, "run_times": {"this_property": ["Drawing of randomly displaced supercells: 2 s on 4 vCPUs (AMD EPYC).", "r²SCAN single point, 144 runs: from 10 s (30 atoms, 9 k-points) to 23 s (50 atoms, 9 k-points) on 4 vCPUs (AMD EPYC), summing to 41 min.", "r²SCAN single point, 2 runs (50 atoms, 12 k-points): 7 to 10 s each on 16 vCPUs (AMD EPYC).", "r²SCAN DFPT permittivity and Born charges with their ground state (10 atoms, 5×5×5 k-mesh, further k-points of its own for the field's response): 14 s on 4 vCPUs (AMD EPYC 9R45).", "phono3py and FourPhonon, phonon Boltzmann transport with three-phonon scattering and randomly sampled four-phonon processes, after a fit of force constants to given forces (10 atoms, 1,089 three-phonon q-points): 3.4 min on 16 vCPUs (Intel Xeon).", "Together these used 3.7 vCPU-hours."]}}